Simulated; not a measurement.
{"formula": "CaIn2O4", "space_group": "Fd-3m", "property": "band gap under pressure", "method": {"name": "r²SCAN, from cells of slightly less and more volume with the shape and atoms relaxed, at 0 K", "program": "dft", "known_error": "In our tests of r²SCAN on nine mostly stiff crystals without moments, the gap's dE/d ln V was on average 1.0 eV from the measured one and its dE/dP 7 meV per GPa, though a soft crystal's error per GPa can be many times that."}, "notes": ["The remaining notes are on the crystal's structure and ground state.", "The gap in r²SCAN is typically 20 to 30% too narrow, by our tests."], "caution": "The crystal's structure or ground state is in some doubt; see the notes after the results.", "structure": {"origin_choice": 2, "cell": {"a": 9.28}, "sites": [["Ca", "8a", 0.125, 0.125, 0.125], ["In", "16d", 0.5, 0.5, 0.5], ["O", "32e", 0.264, 0.264, 0.264]], "relaxed_in": "r²SCAN", "starting_structure": "a calculated one from the Materials Project"}, "values": {"gap_slope_with_pressure_meV_per_GPa": 38.5, "gap_slope_with_log_volume_eV": -5.27, "least_direct_gap_slope_with_log_volume_eV": -5.27, "hydrostatic_bulk_modulus_GPa": 137}, "ground_state": {"method": "r²SCAN", "program": "dft", "energy_above_hull_meV_per_atom": 16, "band_gap_eV": 2.64, "magnetic_order": "none"}, "notes_on_the_results": {"notes": ["With 2% less and more volume (steps of 0.02 in ln V), and the shape and atoms relaxed, the pressure changes by +2.86 and −2.61 GPa, which is a bulk modulus of 137 GPa.", "The r²SCAN gap changes by +106 meV when squeezed and by −105 meV when stretched, so dE/d ln V is −5.27 eV and dE/dP is 38.5 meV per GPa.", "The gap stays direct, so the least direct gap has nearly the same slope.", "The remaining notes are on the crystal's structure and ground state.", "The crystal lies 16 meV per atom above another structure of this formula, one built by analogy with a form of SrIn₂O₄, in space group Pnma."]}, "run_times": {"this_property": ["r²SCAN relaxation in a fixed cell, 3 runs (14 atoms, 6×6×6 k-mesh): from 9 s (1 step) to 14 s (3 steps) on 4 vCPUs (AMD EPYC), summing to 37 s.", "r²SCAN single point with band energies, 3 runs (14 atoms, 4×4×4 k-mesh, bands at 22 k-points): 8 to 9 s each on 4 vCPUs (AMD EPYC), summing to 25 s.", "Together these used 4.1 vCPU-minutes."]}}